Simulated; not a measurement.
{"material": "A free film of rock salt (Fm-3m) GaN with (110) faces, 12 layers of cations thick, at its crystal's own lattice, bare", "series": ["A free film of rock salt (Fm-3m) GaN with (110) faces, at its crystal's own lattice, bare. What changes is the thickness.", "A free film of a compound in the phase rock salt (Fm-3m) with (110) faces, 12 layers of cations thick, at its crystal's own lattice, bare. What changes is the compound."], "method": "Plane-wave PAW DFT in VASP 6.6.1, with static nuclei and a 600 eV cutoff, on a neutral periodic film of Ga12N12 with 14 Å of vacuum and a dipole correction. It was cut from the crystal's r²SCAN+rVV10 structure (indexed on a cell of 4.218, 4.218 and 4.218 Å at 90.0°, 90.0° and 90.0°), with a face of 2.982 × 4.218 Å at 90.0°. Energies are on a 5×3 k-mesh that is shifted off Γ. Levels are on a 6×4 one with Γ, which can miss a band's edge, and so are HSE06's energies, as differences from r²SCAN+rVV10's. One-shot HSE06 is HSE06's energy and levels on r²SCAN+rVV10's orbitals, without self-consistency. There is no vibrational energy, substrate or electrode. The learned potential PET-MAD, with an electrostatic term of ours, relaxed 206 arrangements of a face on 1 cut between the layers of cations, with the inside held, and then 21 whole films. It also relaxed 6 starts made from the forms that like films take at another thickness or strain, in a smaller cell or in a like compound. With steps from PET-MAD, r²SCAN+rVV10 relaxed 2 structures, and this is the lowest that keeps the phase. The others ended -1.08 eV from it. No larger cell was searched, and no other phase unless this film or a like one fell into it. Every atom was free, with no symmetry. The other functionals' values are single points on that structure and on its crystal's. By our own marks, a film keeps its phase if at most a twentieth of its middle layers' bonds break, as few are new, and as vectors they lie within 0.35 Å of the crystal's on average. A bond that moves by over 1.2 Å counts as broken.", "known_errors": ["r²SCAN+rVV10's bare surface energies, as means over Wulff shapes, against 17 measured on oxides, nearly all by calorimetry on powders: 28% off on average (our mark is 25%), and 7 are too large in size; the changes between them are 79% off (mark 50%), and 37 of 49 go the right way. This missed our marks. The measurements disagree too: monoclinic ZrO2 has 3.45 J/m² by its heat of solution (Radha et al., 2009), and 1.93 by that of adsorbing water (Drazin and Castro, 2015).", "r²SCAN+rVV10's shifts of the outer atoms, against 18 from diffraction on TiO2, Al2O3, MgO and ZnO: 64% off on average (our mark is 40%), and 12 are too large in size; 16 of 18 have the right sign. This missed our marks.", "The crystals' ionisation energies in HSE06, one-shot or self-consistent, against 9 from photoemission on oxides and GaN: 7% off on average (our mark is 10%), and 3 are too large in size; the changes between them are 71% off (mark 50%), and 24 of 27 go the right way. This missed our marks.", "A search with twice the effort, from another seed, found a lower form, by over 0.02 J/m², in 0 of 40 bare films that keep their phase. The largest gain was 0.00 J/m², or 0% of their mean surface energy.", "The records give the forms so found, but a film with no such start may have missed as much.", "In PBEsol, Quantum ESPRESSO's energies for each area differ from VASP's by 1.1% on average, in 82 of our bare films.", "On average over the 22 of our bare GaN films that had both, one-shot HSE06 differs from self-consistent HSE06 by 0.2% in the energy for each area, +0.15 eV (+2.4%) in the ionisation energy and -0.00 eV (-0.1%) in the gap."], "doubts": ["Some of these results are doubtful; see the notes after them."], "thickness_at_the_crystal's_density_nm": 1.79, "levels_eV": {"the_top's_vacuum_over_the_bottom's": {"r²SCAN+rVV10": 0.0, "r²SCAN": 0.0, "PBEsol": 0.0, "LDA": 0.0}, "about_the_edges": "Against the vacuum beside each face. The film's own edges are its last filled and first empty levels, wherever in the film they lie. The crystal's edges are those of the bulk, placed by the mean potential at the middle layers' cations, so they leave out surface states and confinement.", "the_film's_own_edges": {"r²SCAN+rVV10": {"top": {"ionisation_energy": 5.54, "electron_affinity": 4.04}, "bottom": {"ionisation_energy": 5.54, "electron_affinity": 4.04}, "gap": 1.5}, "one-shot HSE06": {"top": {"ionisation_energy": 6.07, "electron_affinity": 3.82}, "bottom": {"ionisation_energy": 6.07, "electron_affinity": 3.82}, "gap": 2.24}}, "the_crystal's_edges": {"r²SCAN+rVV10": {"top": {"ionisation_energy": 5.67, "electron_affinity": 4.55}, "bottom": {"ionisation_energy": 5.67, "electron_affinity": 4.56}, "gap": 1.12}, "one-shot HSE06": {"top": {"ionisation_energy": 6.15, "electron_affinity": 4.33}, "bottom": {"ionisation_energy": 6.15, "electron_affinity": 4.34}, "gap": 1.81}}}, "r²SCAN+rVV10_structure": {"about": "Coordinations are Hoppe's effective ones, with their weighted bond lengths. An anion's charge is Bader's, with its hydrogens'. A face's anions are those down to 1.2 Å under its outer layer of cations.", "space_group_within_0.05_A": "Pc", "its_cut_leaves_two_like_faces": true, "the_crystal": {"coordination": 6.0, "bond_A": 2.109, "bader_charge_e": 1.74, "anions": ["1 N on 6 cations at 2.11 Å, -1.74 e"]}, "layers_of_cations_from_the_top": {"coordination": [3.0, 4.0, 4.3, 5.6, 6.0, 6.0, 6.0, 6.0, 5.6, 4.3, 4.0, 3.0], "bond_A": [1.845, 1.931, 2.008, 2.069, 2.107, 2.105, 2.105, 2.107, 2.07, 2.008, 1.931, 1.845], "bader_charge_e": [1.51, 1.56, 1.66, 1.73, 1.74, 1.73, 1.73, 1.74, 1.73, 1.66, 1.56, 1.51]}, "spacings_between_them_A": [1.449, 1.836, 1.34, 1.576, 1.437, 1.531, 1.437, 1.576, 1.34, 1.835, 1.449], "their_changes_from_the_crystal's_percent": [-2.8, 23.1, -10.2, 5.7, -3.6, 2.7, -3.6, 5.7, -10.1, 23.1, -2.8], "each_face's_anions_and_any_foreign_ones_inside": {"top": ["1 N on 3 cations at 1.86 Å, -1.48 e"], "bottom": ["1 N on 3 cations at 1.86 Å, -1.48 e"]}, "cell_A": [[2.982, 0.0, 0.0], [0.0, 4.218, 0.0], [0.0, 0.0, 31.4]], "fractional_positions": {"N": "0.7955 0.4169 0.7763; 0.2994 0.9075 0.7193; 0.9397 0.4786 0.6637; 0.5139 0.9885 0.6189; 0.0160 0.4932 0.5708; 0.5026 0.9941 0.5239; 0.0029 0.4941 0.4761; 0.5167 0.9932 0.4292; 0.0154 0.4885 0.3811; 0.4415 0.9786 0.3363; 0.8019 0.4076 0.2807; 0.2980 0.9169 0.2237", "Ga": "0.2955 0.1753 0.7676; 0.7962 0.6198 0.7215; 0.0447 0.0253 0.6630; 0.4742 0.5057 0.6203; 0.0003 0.9972 0.5701; 0.5054 0.4954 0.5244; 0.0057 0.9955 0.4756; 0.5011 0.4972 0.4299; 0.9759 0.0057 0.3797; 0.5464 0.5253 0.3370; 0.2987 0.1198 0.2785; 0.7981 0.6753 0.2324"}}, "notes_on_the_results": {"doubts": ["Any faces with which it leaves its phase are passed over, so its faces needn't be those that it has at other thicknesses.", "Its outer layers have turned into another phase, which may grow further in. So its energy and stress include that change, depend on how far it has gone, and aren't its faces' own.", "No barrier towards the lower film was calculated, so this one may only rest on a shoulder on the way there."]}, "run_times": ["a crystal's r²SCAN+rVV10 relaxation in VASP, with steps from PET-MAD, 4 runs (2 to 4 atoms): 209 to 715 s each on 8 vCPUs (AMD EPYC).", "a search of the faces with the learned potential PET-MAD, 2 runs (24 atoms): 69 to 149 s each on 16 vCPUs (Intel Xeon).", "a film's r²SCAN+rVV10 relaxation in VASP, with steps from PET-MAD, 2 runs (24 atoms): 531 to 664 s each on 16 vCPUs (Intel Xeon).", "relaxations with the learned potential PET-MAD (24 atoms): 26 s on 8 vCPUs (Intel Xeon).", "a film's single points in VASP, in r²SCAN+rVV10, r²SCAN, PBEsol and the LDA, with Bader's charges by critic2 (24 atoms): 581 s on 16 vCPUs (Intel Xeon).", "a film's one-shot HSE06 single point in VASP, after one in r²SCAN+rVV10 (24 atoms): 779 s on 16 vCPUs (Intel Xeon).", "a crystal's single points in VASP, in r²SCAN+rVV10, r²SCAN, PBEsol and the LDA, with Bader's charges by critic2, 3 runs (2 to 4 atoms): 116 to 286 s each on 8 vCPUs (AMD EPYC).", "a crystal's one-shot HSE06 single point in VASP, after one in r²SCAN+rVV10, 3 runs (2 to 4 atoms): 186 to 320 s each on 8 vCPUs (AMD EPYC, Intel Xeon).", "a crystal's r²SCAN+rVV10 relaxation in VASP, with steps from PET-MAD (8 atoms): 533 s on 16 vCPUs (AMD EPYC)."]}